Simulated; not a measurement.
{"material": "amorphous Hf₄₉Al₂₉Zr₂₂ oxynitride with 13% N", "family": "amorphous high-κ oxides", "design": {"base": "Hf", "second": "Zr", "second_percent": 22, "third": "Al", "third_percent": 29, "fourth": null, "fourth_percent": 0, "nitrogen": 13}, "nominal_atomic_percent": {"Al": 10.58, "Hf": 17.87, "N": 8.26, "O": 55.27, "Zr": 8.02}, "method": "The learned potential PET-MAD-S 1.6 cooled 6 melts of about 100 atoms (starting temperature 4300 to 4500 K) at 96 to 99 K/ps, with its pressure corrected to DFT's, to 45% of their starting temperature, and then to 300 K in a few ps. r²SCAN+rVV10 then relaxed each glass's atoms and volume at 0 K. Springs kept the hot anions from pairing. So fast a quench leaves more disorder than a real glass has, and the composition may really crystallise or unmix. VASP then calculated the cells in r²SCAN+rVV10 at one k-point, without spin. A cell counts as relaxed if no force is over 0.15 eV/Å. A learned potential proposes how the ions follow a strain or a field, and directions in which it slides are pinned. That can leave one cell's modulus a fifth too high. The moduli are Voigt's averages, an upper bound. Neighbours are counted within 1.32 times the cation's usual distance to its three nearest anions, and their means are over the cations. The mean bond length averages each kind of bond's median. The formation energy is from the elements' crystals and molecules, whose runs had their own cutoff and k-meshes, with no correction. The electrons' responses are plain r²SCAN's. The spectrum is of independent electrons on a finer mesh, with the empty bands raised by HSE06's shift. Tauc's line is fitted where α is 30,000 to 200,000 per cm, and no gap is given where it ends well below the cells' lowest transitions. The index is at 633 nm, from ε∞ in a finite field, with that spectrum's dispersion.", "check_against_measurements": {"summary": "Against measurements on dense films and bulk glasses of oxides and oxynitrides, this method's mean error, and its root-mean-square error in a change, were: density 1% low and 5% (45 cases); Young's modulus 18% low and 21% (29 cases); index 1% high and 3% (34 cases); dielectric constant κ 3% low and 37% (76 cases); Tauc gap 13% low and 23% (31 cases, and 1 with no value). Over amorphous materials of all sorts, they were 1% high and 2% for 50 bond lengths, and 1% high and 13% for 53 coordination numbers. No formation energy or thermal conductivity was compared.", "properties": {"density": {"bar": "met", "least_change_taken_as_resolved": "12%"}, "Young's modulus": {"bar": "missed, with an error in a change of 21% (23% among films), against a bar of 11% and 64% for predicting no change", "least_change_taken_as_resolved": "26%"}, "refractive index": {"bar": "missed, with an error in a change of 4.1% among films, against a bar of 3.5% and 19% for predicting no change", "least_change_taken_as_resolved": "7%"}, "dielectric constant κ": {"bar": "missed, with an error in a change of 37% (45% among films), against a bar of 15% and 90% for predicting no change", "least_change_taken_as_resolved": "57%"}, "Tauc gap": {"bar": "missed, with an error in a change of 23%, against a bar of 9% and 39% for predicting no change", "least_change_taken_as_resolved": "26%"}, "mean bond length": {"bar": "missed, with an error in a change of 2.7% among films, against a bar of 2% and 22% for predicting no change", "least_change_taken_as_resolved": "4%"}, "mean coordination number": {"bar": "missed, with an error in a change of 13% (15% among films), against a bar of 10% and 69% for predicting no change", "least_change_taken_as_resolved": "17%"}}}, "density_g_per_cm3": {"mean": 7.226, "standard_error": 0.103, "cells": 6}, "youngs_modulus_gpa": {"mean": 152.01, "standard_error": 9.436, "cells": 6}, "refractive_index": {"mean": 2.137, "standard_error": 0.014, "cells": 4}, "static_dielectric_constant": {"mean": 20.61, "standard_error": 1.238, "cells": 4}, "tauc_gap_ev": {"mean": 4.317, "standard_error": 0.113, "cells": 4}, "mean_coordination": {"mean": 5.789, "standard_error": 0.074, "cells": 6}, "mean_bond_length_angstrom": {"mean": 2.054, "standard_error": 0.004, "cells": 6}, "formation_energy_ev_per_atom": {"mean": -3.287, "standard_error": 0.011, "cells": 6}, "reuss_lower_bound_on_youngs_modulus_gpa": 133.113, "neighbours": {"Al": {"N": {"number": 0.556, "median_distance_angstrom": 1.858}, "O": {"number": 3.952, "median_distance_angstrom": 1.806}}, "Hf": {"N": {"number": 0.981, "median_distance_angstrom": 2.128}, "O": {"number": 5.364, "median_distance_angstrom": 2.113}}, "N": {"Al": {"number": 0.714, "median_distance_angstrom": 1.858}, "Hf": {"number": 2.143, "median_distance_angstrom": 2.128}, "Zr": {"number": 0.98, "median_distance_angstrom": 2.152}}, "O": {"Al": {"number": 0.752, "median_distance_angstrom": 1.806}, "Hf": {"number": 1.734, "median_distance_angstrom": 2.113}, "Zr": {"number": 0.758, "median_distance_angstrom": 2.141}}, "Zr": {"N": {"number": 1.0, "median_distance_angstrom": 2.152}, "O": {"number": 5.229, "median_distance_angstrom": 2.141}}}, "spectrum": {"note": "Near and below the gap it includes the defect states that so fast a quench leaves.", "photon_energy_ev": [3.3, 3.8, 4.3, 4.8, 5.3, 5.8, 6.3, 6.8, 7.3], "epsilon_2": [0.0, 0.001, 0.032, 0.33, 0.973, 1.942, 2.939, 3.832, 4.483]}, "notes_on_the_results": {"remarks": ["HSE06's highest filled and lowest empty levels at Γ, which may be a defect's, lie 4.32, 4.54, 4.41, 4.01 eV apart in the cells. It puts the six levels on each side of the gap 0.97 eV further apart, on average, than r²SCAN does.", "Tauc's line is fitted to the cells' mean r²SCAN spectrum of independent electrons, raised by that much, where α is 30,000 to 200,000 cm⁻¹. α first reaches 10,000 cm⁻¹ at 4.55 eV and 100,000 cm⁻¹ at 5.30 eV.", "The cells' own indices are 2.107, 2.122, 2.153, 2.165, and those cells' mean density is 7.338 g/cm³."]}, "run_times": ["melt and quench on the learned potential PET-MAD-S 1.6 (with VASP's single points, to correct its pressure), 6 runs (96 to 104 atoms): 4,281 to 10,910 s each on 4 vCPUs (AMD EPYC).", "r²SCAN+rVV10 relaxation in VASP, 6 runs (96 to 104 atoms): 202 to 888 s each on 16 vCPUs (AMD EPYC, Intel Xeon).", "r²SCAN response to a field in VASP, 4 runs (96 to 101 atoms): 774 to 2,127 s each on 16 vCPUs (AMD EPYC).", "r²SCAN+rVV10 force constants in VASP, 4 runs (96 to 101 atoms): 532 to 786 s each on 16 vCPUs (AMD EPYC).", "r²SCAN+rVV10 elastic constants in VASP, 6 runs (96 to 104 atoms): 1,009 to 2,522 s each on 16 vCPUs (AMD EPYC).", "HSE06 levels in VASP, 4 runs (96 to 101 atoms): 246 to 270 s each on 16 vCPUs (AMD EPYC).", "r²SCAN optical spectrum in VASP, 4 runs (96 to 101 atoms): 527 to 759 s each on 16 vCPUs (AMD EPYC, Intel Xeon)."]}